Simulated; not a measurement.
{"formula": "SrPdPt2", "space_group": "R-3m", "property": "relaxed structure and formation energy", "method": {"name": "r²SCAN", "program": "our DFT code", "known_error": "On alloys and other crystals with few anions or none in our tests, it missed measured formation enthalpies by 0.05 eV per atom and volumes by 1.5% on average. Its competing phases and elements may have used any of our builds. Put on one zero, their energies agreed within 0.13 meV per atom in nine of ten, but about one magnetic run in fifty ended in another state."}, "notes": ["A learned potential took the relaxation's first steps, and DFT finished it. No distortion of lower symmetry was looked for, except any that an order of spins or orbitals brings, so the crystal may be unstable against one.", "The values with spin–orbit coupling rest on a further run, with no atom moved. All the others leave it out. In our tests on six compounds, our DFT code and VASP differed by 0.01 eV per atom on average in the coupling's effect on the formation energy.", "The hull is built from a list of measured and predicted phases of these elements, in the same method. Most of those were relaxed by a learned potential and then loosely by DFT, which in a few left the potential's cell as it was.", "In our tests the cohesive energies of 22 transition metals missed by 0.4 eV per atom on average, and a compound carries its elements' errors in proportion.", "The states at the Fermi level are averaged over about 0.1 eV.", "A label such as Sr1 counts that element's sites, in the structure's order.", "The formation energy is relative to fcc Sr (ferromagnetic in r²SCAN, unlike the real metal; the moments lower that metal by about 8 meV per Sr atom), fcc Pd (ferromagnetic in r²SCAN, unlike the real metal; the moments lower that metal by about 10 meV per Pd atom) and fcc Pt.", "Our list of phases has no other structure of this formula, so none was compared."], "structure": {"cell": {"a": 5.454, "c": 26.865}, "sites": [["Sr", "3a", 0, 0, 0], ["Sr", "6c", 0, 0, 0.1407], ["Pd", "3b", 0, 0, 0.5], ["Pd", "6c", 0, 0, 0.3321], ["Pt", "18h", 0.1659, 0.8341, 0.2501]], "relaxed_in": "r²SCAN", "before_relaxation": {"source": "a calculated one from the Open Quantum Materials Database", "space_group": "R-3m", "cell": {"a": 5.486, "c": 27.154}, "sites": [["Sr", "3a", 0, 0, 0], ["Sr", "6c", 0, 0, 0.1409], ["Pd", "3b", 0, 0, 0.5], ["Pd", "6c", 0, 0, 0.3323], ["Pt", "18h", 0.1659, 0.8341, 0.2501]]}}, "values": {"formation_energy_eV_per_atom": -0.744, "energy_above_hull_meV_per_atom": 4, "cohesive_energy_eV_per_atom": 5.06, "band_gap_eV": 0.0, "states_at_fermi_level_per_eV_per_atom": 0.64, "unenhanced_sommerfeld_coefficient_mJ_per_K2_per_mol_of_atoms": 1.51, "density_g_per_cm3": 12.62, "volume_Å3_per_atom": 19.22, "magnetic_order": "none", "formation_energy_with_spin_orbit_eV_per_atom": -0.722, "band_gap_with_spin_orbit_eV": 0.0, "states_at_fermi_level_with_spin_orbit_per_eV_per_atom": 0.62, "dimensions_of_bonding": 3, "is_polar": false, "nearest_neighbours_Å": {"Pd–Pt": 2.7, "Sr–Pt": 3.13, "Sr–Pd": 3.15}, "neighbours": {"Sr1": "6 Pd at 3.15 Å, 12 Pt at 3.53 Å and 2 Sr at 3.78 Å", "Sr2": "9 Pt (6 at 3.13 and 3 at 3.33 Å), 3 Pd at 3.22 Å and 4 Sr (3 at 3.44 and 1 at 3.78 Å)", "Pd1": "6 Pt at 2.74 Å and 6 Sr at 3.22 Å [icosahedron]", "Pd2": "6 Pt (3 at 2.70 and 3 at 2.76 Å), 3 Sr at 3.15 Å and 3 Pd at 3.15 Å", "Pt": "3 Pd (1 at 2.70, 1 at 2.74 and 1 at 2.76 Å), 4 Pt (2 at 2.71 and 2 at 2.74 Å) and 5 Sr (2 at 3.13, 1 at 3.33 and 2 at 3.53 Å) [icosahedron]"}, "lowest_mixture_of_other_formulas": [{"formula": "Sr3Pd2Pt7", "space_group": "R-3m", "share_of_atoms": 0.833, "formation_energy_eV_per_atom": -0.781, "structure_is_from": "OQMD"}, {"formula": "Sr3Pd8Pt", "space_group": "R-3m", "share_of_atoms": 0.167, "formation_energy_eV_per_atom": -0.581, "structure_is_from": "OQMD"}], "energy_above_that_mixture_meV_per_atom": 4}, "notes_on_the_results": {"notes": ["The relaxed crystal is itself among the listed phases, one from OQMD.", "No lower state came from starting with parallel or opposed spins."]}, "run_times": {"relaxation_and_ground_state": ["The learned potential PET-MAD, first guess at the structure, which DFT may not use (12 atoms): 10 s on 4 vCPUs (AMD EPYC).", "Our DFT code, r²SCAN single point, 13 runs (12 atoms): from 13 s (49 k-points, spin-polarised) to 46 s (196 k-points, spin-polarised, light settings) on 4 vCPUs (AMD EPYC), summing to 5.9 min.", "Our DFT code, r²SCAN single point, 5 runs (spin-polarised, light settings): from 19 s (24 atoms, 98 k-points) to 35 s (24 atoms, 100 k-points) on 16 vCPUs (AMD EPYC), summing to 2.2 min.", "Our DFT code, r²SCAN relaxation, 2 runs (12 atoms, 5 steps): 10 s (196 k-points) and 21 s (500 k-points) on 16 vCPUs (AMD EPYC).", "Our DFT code, r²SCAN single point with band energies (12 atoms, 196 k-points, bands at 98 k-points): 16 s on 16 vCPUs (AMD EPYC).", "Our DFT code, r²SCAN single point with density of states (12 atoms, 108 k-points, 864-point k-mesh for the density of states): 13 s on 16 vCPUs (AMD EPYC).", "Our DFT code, r²SCAN+SOC single point with density of states (12 atoms, 108 k-points, 864-point k-mesh for the density of states): 27 s on 16 vCPUs (AMD EPYC).", "Together these used 82 vCPU-minutes."]}}